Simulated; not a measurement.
{"formula": "La2Cu4ZnAl3", "space_group": "P-4m2", "property": "Bader charges", "method": {"name": "r²SCAN, with Bader's analysis of the density", "program": "our DFT code", "known_error": "In our tests on over 100 crystals, our DFT code's and VASP's mean charges of an element differed by 0.01 e in the median, and by about 0.3 e at most, in perchlorates, where our DFT code's match a calculation with all the electrons."}, "notes": ["Sites are numbered by element in the order of the structure's list, and are given only where an element's atoms differ by 0.05 e or more.", "A Bader charge is not an oxidation state: in a salt it's usually smaller, and in an alloy it also counts how the atoms share the space.", "Our own script averages the atoms' charges, and gives any maximum of the density on a bond between two like atoms of a non-metal or metalloid to those atoms.", "Electrons between the atoms, as in an electride, count as an atom's unless the density has a maximum there."], "structure": {"cell": {"a": 4.365, "c": 9.763}, "sites": [["La", "2g", 0, 0.5, 0.2448], ["Cu", "1a", 0, 0, 0], ["Cu", "1b", 0.5, 0.5, 0], ["Cu", "2g", 0, 0.5, 0.6246], ["Zn", "1c", 0.5, 0.5, 0.5], ["Al", "1d", 0, 0, 0.5], ["Al", "2g", 0, 0.5, 0.8764]], "relaxed_in": "r²SCAN", "starting_structure": "a calculated one from the Alexandria database"}, "values": {"mean_charges_e": {"La": 1.47, "Cu": -1.4, "Zn": -0.13, "Al": 0.93}, "charges_of_unlike_sites_e": {"Cu1": -1.34, "Cu2": -1.37, "Cu3": -1.44}, "mean_basin_volumes_Å3": {"La": 22.3, "Cu": 21.6, "Zn": 16.7, "Al": 12.7}}, "ground_state": {"method": "r²SCAN", "program": "our DFT code", "energy_above_hull_meV_per_atom": 57, "magnetic_order": "none"}, "run_times": {"this_property": ["Our DFT code, r²SCAN single point with Bader charges (10 atoms, 486 k-points): 32 s on 4 vCPUs (AMD EPYC)."]}}